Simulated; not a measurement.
{"formula": "YB3O6", "space_group": "Ibam", "property": "phonon spectrum", "method": {"name": "harmonic phonons by finite displacements in r²SCAN", "program": "Our DFT code for the forces and phonopy 4.13 for the interpolation, with our own scripts for the force constants and sums", "known_error": "In our tests of r²SCAN, 11 of 136 crystals with a measured structure had an imaginary mode, and in 7 crystals whose lowest mode was at 20i to 73i cm⁻¹, VASP's lay within 9 cm⁻¹ of it."}, "notes": ["The force constants are from frozen waves at 5 distinct wavevectors, on a superlattice that is at least 12 Å across.", "The LO–TO splitting is from Born charges and ε∞ found by perturbation theory in our DFT code with r²SCAN.", "The optical frequencies at Γ are without the shift of the longitudinal modes.", "The zone's boundary is listed only where a wave doubles the cell.", "The dispersion's lines are in the reciprocal axes of the conventional cell, and run from Γ up to the wave that doubles the primitive cell. A point with * is interpolated, which is least sure for the lowest branches, and can make a real mode imaginary. At ζ = 0 the longitudinal modes have their shift for that direction.", "A negative frequency is an imaginary one.", "Wavevectors q are in the reciprocal axes of the conventional cell.", "The remaining notes are on the crystal's structure and ground state.", "The gap in r²SCAN is typically 20 to 30% too narrow, by our tests."], "caution": "Some of these results are doubtful; see the notes after them.", "structure": {"cell": {"a": 6.063, "b": 8.327, "c": 7.759}, "sites": [["Y", "4a", 0, 0, 0.25], ["B", "4b", 0.5, 0, 0.25], ["B", "8j", 0.1199, 0.3142, 0], ["O", "8j", 0.0664, 0.1588, 0], ["O", "16k", 0.1529, 0.3997, 0.1519]], "relaxed_in": "r²SCAN", "starting_structure": "a calculated one from the Alexandria database"}, "values": {"has_imaginary_modes": true, "most_imaginary_frequency_cm-1": -62, "most_imaginary_at": "q = (0, 0, 1)", "highest_frequency_cm-1": 1547, "optical_frequencies_at_gamma_cm-1": [53, 116, 134, 164, 174, 180, 183, 221, 226, 232, 238, 239, 246, 256, 267, 267, 314, 324, 357, 370, 386, 390, 444, 501, 506, 536, 537, 553, 553, 568, 591, 629, 636, 668, 671, 762, 768, 768, 772, 799, 814, 931, 934, 943, 979, 1070, 1073, 1096, 1124, 1170, 1211, 1237, 1344, 1380, 1388, 1404, 1419], "highest_longitudinal_frequency_at_gamma_cm-1": 1544, "frequencies_at_zone_boundary_cm-1": {"q = (0, 0, 1)": [-62, 78, 113, 132, 145, 150, 155, 165, 176, 195, 207, 211, 217, 224, 235, 242, 242, 261, 273, 329, 331, 359, 359, 408, 411, 461, 511, 521, 523, 533, 550, 560, 576, 592, 617, 618, 685, 712, 725, 737, 804, 805, 807, 813, 923, 932, 951, 967, 1099, 1122, 1126, 1131, 1179, 1181, 1223, 1366, 1374, 1379, 1388, 1547], "q = (1/2, 1/2, 0)": [68, 117, 121, 123, 145, 152, 168, 178, 188, 202, 207, 214, 218, 234, 241, 254, 258, 288, 297, 308, 339, 346, 361, 370, 376, 455, 508, 510, 528, 541, 564, 568, 573, 595, 604, 618, 681, 695, 756, 760, 782, 787, 810, 815, 932, 932, 968, 978, 1089, 1092, 1098, 1140, 1174, 1193, 1250, 1345, 1384, 1393, 1424, 1458], "q = (0, 1/2, 1/2)": [87, 87, 109, 109, 130, 130, 168, 168, 196, 196, 223, 223, 228, 228, 238, 238, 262, 262, 265, 265, 347, 347, 356, 356, 465, 465, 491, 491, 533, 533, 575, 575, 582, 582, 624, 624, 671, 671, 714, 714, 778, 778, 886, 886, 923, 923, 958, 958, 1066, 1066, 1121, 1121, 1217, 1217, 1284, 1284, 1385, 1385, 1469, 1469], "q = (1/2, 0, 1/2)": [106, 106, 135, 135, 154, 154, 172, 172, 191, 191, 216, 216, 223, 223, 242, 242, 264, 264, 291, 291, 334, 334, 360, 360, 457, 457, 492, 492, 532, 532, 576, 576, 583, 583, 617, 617, 675, 675, 728, 728, 772, 772, 887, 887, 926, 926, 962, 962, 1068, 1068, 1115, 1115, 1228, 1228, 1280, 1280, 1379, 1379, 1442, 1442]}, "dispersion_cm-1": {"(ζ, 0, 0)": {"ζ = 0": [0, 0, 0, 53, 116, 134, 164, 174, 180, 183, 221, 226, 232, 238, 239, 256, 267, 267, 314, 319, 339, 357, 370, 386, 390, 444, 501, 506, 536, 537, 553, 553, 568, 591, 629, 636, 671, 691, 762, 768, 768, 772, 799, 814, 931, 943, 979, 988, 1070, 1073, 1096, 1170, 1172, 1211, 1237, 1344, 1380, 1404, 1410, 1419], "ζ = 1/2*": [78, 82, 87, 110, 151, 163, 166, 171, 192, 196, 207, 219, 222, 236, 237, 238, 238, 264, 289, 326, 334, 370, 375, 391, 399, 455, 502, 509, 527, 539, 552, 555, 577, 600, 600, 626, 679, 701, 750, 761, 784, 787, 799, 815, 929, 937, 975, 978, 1094, 1097, 1098, 1143, 1168, 1199, 1248, 1346, 1371, 1387, 1400, 1479], "ζ = 1": [-62, 78, 113, 132, 145, 150, 155, 165, 176, 195, 207, 211, 217, 224, 235, 242, 242, 261, 273, 329, 331, 359, 359, 408, 411, 461, 511, 521, 523, 533, 550, 560, 576, 592, 617, 618, 685, 712, 725, 737, 804, 805, 807, 813, 923, 932, 951, 967, 1099, 1122, 1126, 1131, 1179, 1181, 1223, 1366, 1374, 1379, 1388, 1547]}, "(0, ζ, 0)": {"ζ = 0": [0, 0, 0, 53, 116, 134, 164, 174, 180, 216, 221, 226, 238, 239, 246, 256, 256, 267, 267, 314, 324, 357, 380, 386, 390, 444, 501, 506, 536, 537, 553, 553, 568, 601, 629, 636, 668, 671, 762, 768, 768, 772, 814, 826, 931, 934, 943, 979, 1073, 1096, 1124, 1126, 1170, 1211, 1237, 1344, 1388, 1404, 1419, 1544], "ζ = 1/2*": [55, 59, 102, 125, 133, 150, 163, 169, 189, 197, 214, 222, 228, 231, 240, 253, 256, 263, 273, 310, 331, 351, 361, 362, 394, 450, 511, 512, 526, 538, 560, 564, 574, 606, 612, 629, 675, 684, 740, 760, 786, 792, 804, 821, 931, 934, 947, 975, 1089, 1094, 1130, 1132, 1181, 1192, 1227, 1369, 1379, 1385, 1402, 1542], "ζ = 1": [-62, 78, 113, 132, 145, 150, 155, 165, 176, 195, 207, 211, 217, 224, 235, 242, 242, 261, 273, 329, 331, 359, 359, 408, 411, 461, 511, 521, 523, 533, 550, 560, 576, 592, 617, 618, 685, 712, 725, 737, 804, 805, 807, 813, 923, 932, 951, 967, 1099, 1122, 1126, 1131, 1179, 1181, 1223, 1366, 1374, 1379, 1388, 1547]}, "(0, 0, ζ)": {"ζ = 0": [0, 0, 0, 53, 116, 134, 174, 174, 180, 183, 221, 226, 232, 239, 246, 256, 267, 267, 284, 314, 324, 357, 370, 386, 390, 444, 506, 507, 536, 537, 553, 553, 591, 610, 629, 636, 668, 671, 762, 768, 768, 772, 799, 814, 934, 943, 979, 998, 1070, 1073, 1096, 1124, 1211, 1237, 1340, 1344, 1380, 1388, 1404, 1419], "ζ = 1/2*": [71, 96, 112, 119, 136, 152, 168, 179, 181, 192, 205, 205, 223, 236, 245, 250, 264, 265, 268, 284, 332, 335, 357, 373, 451, 464, 489, 493, 533, 537, 578, 580, 583, 591, 608, 623, 667, 697, 697, 746, 753, 791, 870, 886, 922, 933, 953, 958, 1052, 1104, 1115, 1116, 1214, 1224, 1266, 1346, 1377, 1377, 1405, 1491], "ζ = 1": [-62, 78, 113, 132, 145, 150, 155, 165, 176, 195, 207, 211, 217, 224, 235, 242, 242, 261, 273, 329, 331, 359, 359, 408, 411, 461, 511, 521, 523, 533, 550, 560, 576, 592, 617, 618, 685, 712, 725, 737, 804, 805, 807, 813, 923, 932, 951, 967, 1099, 1122, 1126, 1131, 1179, 1181, 1223, 1366, 1374, 1379, 1388, 1547]}}, "density_of_states": {"bin_width_cm-1": 100, "percent_of_modes": [3, 14, 16, 8, 4, 12, 6, 7, 3, 7, 3, 4, 4, 5, 3, 0], "percent_imaginary": 0.1}, "mean_frequency_cm-1": null, "zero_point_energy_meV_per_atom": null, "vibrational_entropy_J_per_K_mol_atoms": null, "isochoric_heat_capacity_J_per_K_mol_atoms": null}, "ground_state": {"method": "r²SCAN", "program": "our DFT code", "energy_above_hull_meV_per_atom": 0, "magnetic_order": "none"}, "notes_on_the_results": {"notes": ["There are imaginary modes at 1 of the 5 wavevectors that were calculated. The lowest calculated mode is 62i cm⁻¹ at the zone-boundary point q = (0, 0, 1). It has 90% of its kinetic energy on O. O moves furthest. So the crystal would distort at 0 K, unless zero-point motion prevents it. Heat can make such a structure stable, which harmonic phonons can't show.", "The sums over the modes don't count as values, since they need every mode to be real. With every imaginary mode taken as a real one of the same size, the sums over the zone give a mean frequency of 612 cm⁻¹, a zero-point energy of 113.8 meV per atom, and at 298 K an entropy of 12.8 and a heat capacity of 14.0 J/(K·mol of atoms). The lowest gap in the spectrum runs from 998 to 1052 cm⁻¹."]}, "run_times": {"this_property": ["Our DFT code, r²SCAN single point, 21 runs (20 atoms, 4×4×4 k-mesh): 12 to 26 s each on 4 vCPUs (AMD EPYC), summing to 6.8 min.", "Our DFT code, r²SCAN single point, 56 runs (40 atoms, 32 k-points): 11 to 25 s each on 16 vCPUs (AMD EPYC), summing to 13 min.", "Our DFT code, r²SCAN DFPT permittivity and Born charges with their ground state (20 atoms, 45 k-points, further k-points of its own for the field's response): 9 s on 16 vCPUs (AMD EPYC).", "phonopy, phonon spectrum and thermal properties from given force constants (20 atoms): 7 s on 4 vCPUs (AMD EPYC).", "phonopy, phonon density of states from given force constants (20 atoms): 4 s on 4 vCPUs (AMD EPYC).", "phonopy, phonon dispersion from given force constants (20 atoms): 2 s on 4 vCPUs (AMD EPYC).", "Together these used 4.1 vCPU-hours."]}}